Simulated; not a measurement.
{"formula": "RbPbBr3", "space_group": "Pnma", "property": "band gap", "method": {"name": "HSE06, without phonons or spin–orbit coupling, but for the values that name the coupling", "program": "dft", "known_error": "In our tests on 56 compounds of Tl, Pb or Bi, HSE06 without spin–orbit coupling missed the measured gap by 0.5 eV on average, and was usually too wide."}, "notes": ["HSE06's band edges were sought on its k-mesh, at points where the ground state's bands lie at or near their edges, and where its own levels pointed to a narrower gap. So a place that symmetry doesn't fix is usually taken from those bands, and is only rough.", "The change that spin–orbit coupling makes to the gap is from HSE06 made self-consistent with it.", "If this is a halide perovskite, its gap with the coupling is far too narrow: in our tests by 0.5 eV with germanium, and in static cubic cells by 1.1 to 2.1 with tin and 1.5 with lead.", "Coordinates of k are in the reciprocal axes of the conventional cell."], "structure": {"cell": {"a": 9.334, "b": 4.562, "c": 16.263}, "sites": [["Rb", "4c", 0.0933, 0.25, 0.1744], ["Pb", "4c", 0.3312, 0.25, 0.9389], ["Br", "4c", 0.1853, 0.25, 0.7845], ["Br", "4c", 0.343, 0.25, 0.5097], ["Br", "4c", 0.4725, 0.25, 0.1178]], "relaxed_in": "r²SCAN+rVV10", "starting_structure": "a calculated one from the Open Quantum Materials Database"}, "values": {"band_gap_eV": 3.6, "gap_type": "indirect", "valence_top_at": "near k = (0, 0.36, 0)", "conduction_bottom_at": "near k = (0.45, 0, 0)", "least_direct_gap_eV": 3.76, "least_direct_gap_at": "near k = (0.39, 0, 0)", "band_gap_with_spin_orbit_eV": 3.11, "least_direct_gap_with_spin_orbit_eV": 3.24}, "ground_state": {"method": "r²SCAN+rVV10", "program": "dft", "energy_above_hull_meV_per_atom": 2, "band_gap_eV": 3.14, "band_gap_with_spin_orbit_eV": 2.65, "magnetic_order": "none"}, "run_times": {"this_property": ["HSE06 single point with band energies, 2 runs (20 atoms): 15 s (6 k-points, bands at 3 k-points) and 19 s (8 k-points, bands at 8 k-points) on 16 vCPUs (AMD EPYC).", "HSE06+SOC single point with band energies (20 atoms, 6 k-points, bands at 3 k-points): 78 s on 32 vCPUs (Intel Xeon).", "Together these used 51 vCPU-minutes."]}}